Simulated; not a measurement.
{"series": "Crystals in P6_3/mmc with 6 Ni and 2 X in the primitive cell: Hall coefficients", "what_changes": "the element X, and at times its site or the structure's type", "about": "These values are gathered from the members' own records, and the series may have further members that aren't given here. A pair of members is compared in the methods that have both. The methods disagree on it if two put it in opposite orders, each by more than any stated margin, and it's otherwise too close to tell if one is within that margin. Signs are counted likewise. A percentage is null where the mean size is within the margin. Agreement between methods doesn't show that they're right.", "quantities": [{"quantity": "the mean weak-field Hall coefficient at 295 K, for equal mean free paths, in 1e-10 m³/C", "methods_and_checks": ["Plane-wave PAW DFT, on perfect crystals at zero pressure, some of which may really be disordered, or stable only at another pressure or temperature. The main method is r²SCAN. Every method takes the main one's 0 K lattice. The transport is semiclassical, and the scattering isn't calculated: all states are assumed to have equal paths. The mean is a third of the Hall tensor's trace, and is negative for electrons. Our Hall coefficients missed their lab check, which was fixed beforehand for equal paths. In 15 nonmagnetic compounds at room temperature, two of them silicides and none an aluminide, the main method's differed from the measured ones by a median 59%, with one sign wrong, and 5 of 14 elements' signs were wrong too. For equal times the compounds' differed by 57%, with no sign wrong. With the phonons' own scattering they differed by 39%, with no sign wrong, in the 14 that gave a value. Most of the measurements are of films or were read off figures, and three doubtful ones were left out. Other studies of three of our worst misses, which we looked for only afterwards, differ from those used by up to tenfold and lie nearer to ours, so these figures may overstate our errors up to twofold."], "members": [{"member": "ZrNi3 (P6_3/mmc)", "note": "For a field along at least one axis, the Hall coefficient's sign depends on the scattering. In r²SCAN its bands' parts of the mean Hall coefficient for equal paths nearly cancel, so unequal scattering could change even its sign. In r²SCAN its ρλ differs 2.9-fold between directions, so a polycrystal's Hall coefficient can lie far from this mean.", "r²SCAN": 1.62, "PBEsol": 1.84, "LAK": 1.55, "HSE06": 1.26, "r²SCAN with spin–orbit coupling": 1.5}, {"member": "Ni3Sn (P6_3/mmc)", "note": "In HSE06 the program warned of a possible lower state, with a gap or unpaired spins, though true metals can get that warning too. None was searched for. The mean Hall coefficient's sign depends on the scattering: r²SCAN's for equal paths is the opposite of that for the phonons' own scattering in r²SCAN, and so may be wrong. In r²SCAN its ρλ differs 2.6-fold between directions, so a polycrystal's Hall coefficient can lie far from this mean.", "r²SCAN": -1.58, "PBEsol": -1.63, "LAK": -1.54, "HSE06": -1.69, "r²SCAN with spin–orbit coupling": -1.65}, {"member": "HfNi3 (P6_3/mmc)", "note": "The mean Hall coefficient's sign depends on the scattering: r²SCAN's for equal paths is the opposite of that for equal times and the phonons' own scattering in r²SCAN, and so may be wrong. In r²SCAN its bands' parts of the mean Hall coefficient for equal paths nearly cancel, so unequal scattering could change even its sign. In r²SCAN its ρλ differs 2.6-fold between directions, so a polycrystal's Hall coefficient can lie far from this mean.", "r²SCAN": -0.45, "PBEsol": 0.631, "LAK": -2.4, "HSE06": -0.527, "r²SCAN with spin–orbit coupling": -1.09}], "agreement": {"margin": 0.05, "all methods": {"on_each_member's_sign": {"agree": 2, "disagree": 1}, "on_each_pair's_order": {"agree": 2, "disagree": 1}}, "PBEsol against r²SCAN": {"on_each_member's_sign": {"agree": 2, "disagree": 1}, "on_each_pair's_order": {"agree": 3, "disagree": 0}, "mean_difference": 0.417, "mean_absolute_difference_as_percent_of_the_mean_size": 37.0, "mean_absolute_difference_in_changes_between_members_as_percent_of_their_mean_size": 35.3}, "LAK against r²SCAN": {"on_each_member's_sign": {"agree": 3, "disagree": 0}, "on_each_pair's_order": {"agree": 2, "disagree": 1}, "mean_difference": -0.66, "mean_absolute_difference_as_percent_of_the_mean_size": 56.4, "mean_absolute_difference_in_changes_between_members_as_percent_of_their_mean_size": 62.2}, "HSE06 against r²SCAN": {"on_each_member's_sign": {"agree": 3, "disagree": 0}, "on_each_pair's_order": {"agree": 3, "disagree": 0}, "mean_difference": -0.182, "mean_absolute_difference_as_percent_of_the_mean_size": 15.0, "mean_absolute_difference_in_changes_between_members_as_percent_of_their_mean_size": 8.8}, "r²SCAN with spin–orbit coupling against r²SCAN": {"on_each_member's_sign": {"agree": 3, "disagree": 0}, "on_each_pair's_order": {"agree": 3, "disagree": 0}, "mean_difference": -0.277, "mean_absolute_difference_as_percent_of_the_mean_size": 22.7, "mean_absolute_difference_in_changes_between_members_as_percent_of_their_mean_size": 17.8}}}, {"quantity": "the mean weak-field Hall coefficient at 295 K, for equal relaxation times, in 1e-10 m³/C", "methods_and_checks": ["Plane-wave PAW DFT, on perfect crystals at zero pressure, some of which may really be disordered, or stable only at another pressure or temperature. The main method is r²SCAN. Every method takes the main one's 0 K lattice. The transport is semiclassical, and the scattering isn't calculated: all states are assumed to have equal times. The mean is a third of the Hall tensor's trace, and is negative for electrons. Our Hall coefficients missed their lab check, which was fixed beforehand for equal paths. In 15 nonmagnetic compounds at room temperature, two of them silicides and none an aluminide, the main method's differed from the measured ones by a median 59%, with one sign wrong, and 5 of 14 elements' signs were wrong too. For equal times the compounds' differed by 57%, with no sign wrong. With the phonons' own scattering they differed by 39%, with no sign wrong, in the 14 that gave a value. Most of the measurements are of films or were read off figures, and three doubtful ones were left out. Other studies of three of our worst misses, which we looked for only afterwards, differ from those used by up to tenfold and lie nearer to ours, so these figures may overstate our errors up to twofold."], "members": [{"member": "ZrNi3 (P6_3/mmc)", "note": "For a field along at least one axis, the Hall coefficient's sign depends on the scattering. In r²SCAN its bands' parts of the mean Hall coefficient for equal paths nearly cancel, so unequal scattering could change even its sign. In r²SCAN its ρλ differs 2.9-fold between directions, so a polycrystal's Hall coefficient can lie far from this mean.", "r²SCAN": 28.5, "PBEsol": 24.8, "LAK": 38.1, "HSE06": 21.5, "r²SCAN with spin–orbit coupling": 27.7}, {"member": "Ni3Sn (P6_3/mmc)", "note": "In HSE06 the program warned of a possible lower state, with a gap or unpaired spins, though true metals can get that warning too. None was searched for. The mean Hall coefficient's sign depends on the scattering: r²SCAN's for equal paths is the opposite of that for the phonons' own scattering in r²SCAN, and so may be wrong. In r²SCAN its ρλ differs 2.6-fold between directions, so a polycrystal's Hall coefficient can lie far from this mean.", "r²SCAN": -0.435, "PBEsol": -0.547, "LAK": -0.306, "HSE06": -0.744, "r²SCAN with spin–orbit coupling": -0.485}, {"member": "HfNi3 (P6_3/mmc)", "note": "The mean Hall coefficient's sign depends on the scattering: r²SCAN's for equal paths is the opposite of that for equal times and the phonons' own scattering in r²SCAN, and so may be wrong. In r²SCAN its bands' parts of the mean Hall coefficient for equal paths nearly cancel, so unequal scattering could change even its sign. In r²SCAN its ρλ differs 2.6-fold between directions, so a polycrystal's Hall coefficient can lie far from this mean.", "r²SCAN": 33.0, "PBEsol": 29.7, "LAK": 40.8, "HSE06": 25.2, "r²SCAN with spin–orbit coupling": 31.9}], "agreement": {"margin": 0.05, "all methods": {"on_each_member's_sign": {"agree": 3, "disagree": 0}, "on_each_pair's_order": {"agree": 3, "disagree": 0}}, "PBEsol against r²SCAN": {"on_each_member's_sign": {"agree": 3, "disagree": 0}, "on_each_pair's_order": {"agree": 3, "disagree": 0}, "mean_difference": -2.37, "mean_absolute_difference_as_percent_of_the_mean_size": 11.5, "mean_absolute_difference_in_changes_between_members_as_percent_of_their_mean_size": 10.7}, "LAK against r²SCAN": {"on_each_member's_sign": {"agree": 3, "disagree": 0}, "on_each_pair's_order": {"agree": 3, "disagree": 0}, "mean_difference": 5.84, "mean_absolute_difference_as_percent_of_the_mean_size": 28.3, "mean_absolute_difference_in_changes_between_members_as_percent_of_their_mean_size": 28.3}, "HSE06 against r²SCAN": {"on_each_member's_sign": {"agree": 3, "disagree": 0}, "on_each_pair's_order": {"agree": 3, "disagree": 0}, "mean_difference": -5.04, "mean_absolute_difference_as_percent_of_the_mean_size": 24.4, "mean_absolute_difference_in_changes_between_members_as_percent_of_their_mean_size": 22.4}, "r²SCAN with spin–orbit coupling against r²SCAN": {"on_each_member's_sign": {"agree": 3, "disagree": 0}, "on_each_pair's_order": {"agree": 3, "disagree": 0}, "mean_difference": -0.65, "mean_absolute_difference_as_percent_of_the_mean_size": 3.1, "mean_absolute_difference_in_changes_between_members_as_percent_of_their_mean_size": 3.1}}}, {"quantity": "the mean weak-field Hall coefficient at 295 K, for the phonons' own scattering, in 1e-10 m³/C", "methods_and_checks": ["Plane-wave PAW DFT, on perfect crystals at zero pressure, some of which may really be disordered, or stable only at another pressure or temperature. The main method is r²SCAN. The linearised Boltzmann equation was solved at 295 K, at each functional's own 0 K lattice and without spin–orbit coupling, with harmonic phonons and their couplings from density-functional perturbation theory. It leaves out thermal expansion, anharmonicity, defects and all other scattering. The mean is a third of the Hall tensor's trace, and is negative for electrons. Our Hall coefficients missed their lab check, which was fixed beforehand for equal paths. In 15 nonmagnetic compounds at room temperature, two of them silicides and none an aluminide, the main method's differed from the measured ones by a median 59%, with one sign wrong, and 5 of 14 elements' signs were wrong too. For equal times the compounds' differed by 57%, with no sign wrong. With the phonons' own scattering they differed by 39%, with no sign wrong, in the 14 that gave a value. Most of the measurements are of films or were read off figures, and three doubtful ones were left out. Other studies of three of our worst misses, which we looked for only afterwards, differ from those used by up to tenfold and lie nearer to ours, so these figures may overstate our errors up to twofold."], "members": [{"member": "ZrNi3 (P6_3/mmc)", "note": "In r²SCAN its ρλ differs 2.9-fold between directions, so a polycrystal's Hall coefficient can lie far from this mean.", "r²SCAN": 51.2}, {"member": "Ni3Sn (P6_3/mmc)", "note": "In HSE06 the program warned of a possible lower state, with a gap or unpaired spins, though true metals can get that warning too. None was searched for. In r²SCAN its ρλ differs 2.6-fold between directions, so a polycrystal's Hall coefficient can lie far from this mean.", "r²SCAN": 0.163}, {"member": "HfNi3 (P6_3/mmc)", "note": "In r²SCAN its ρλ differs 2.6-fold between directions, so a polycrystal's Hall coefficient can lie far from this mean.", "r²SCAN": 42.5}]}, {"quantity": "the transverse magnetoresistance at 295 K, in 10 T and for a path of 10 nm, in %", "methods_and_checks": ["Plane-wave PAW DFT, on perfect crystals at zero pressure, some of which may really be disordered, or stable only at another pressure or temperature. The main method is r²SCAN. Every method takes the main one's 0 K lattice. The transport is semiclassical, and the scattering isn't calculated: all states are assumed to have equal paths. It's a mean over three axes at right angles, and has no lab check."], "members": [{"member": "ZrNi3 (P6_3/mmc)", "r²SCAN": 1.6, "PBEsol": 1.6, "LAK": 1.8, "HSE06": 1.5, "r²SCAN with spin–orbit coupling": 1.9}, {"member": "Ni3Sn (P6_3/mmc)", "note": "In HSE06 the program warned of a possible lower state, with a gap or unpaired spins, though true metals can get that warning too. None was searched for.", "r²SCAN": 1.2, "PBEsol": 1.2, "LAK": 1.2, "HSE06": 1.3, "r²SCAN with spin–orbit coupling": 1.3}, {"member": "HfNi3 (P6_3/mmc)", "r²SCAN": 1.4, "PBEsol": 1.4, "LAK": 1.4, "HSE06": 1.3, "r²SCAN with spin–orbit coupling": 1.6}], "agreement": {"margin": 0.01, "all methods": {"on_each_member's_sign": {"agree": 3, "disagree": 0}, "on_each_pair's_order": {"agree": 2, "disagree": 0, "too_close_to_tell": 1}}, "PBEsol against r²SCAN": {"on_each_member's_sign": {"agree": 3, "disagree": 0}, "on_each_pair's_order": {"agree": 3, "disagree": 0}, "mean_difference": 0.0, "mean_absolute_difference_as_percent_of_the_mean_size": 0.0, "mean_absolute_difference_in_changes_between_members_as_percent_of_their_mean_size": 0.0}, "LAK against r²SCAN": {"on_each_member's_sign": {"agree": 3, "disagree": 0}, "on_each_pair's_order": {"agree": 3, "disagree": 0}, "mean_difference": 0.0667, "mean_absolute_difference_as_percent_of_the_mean_size": 4.8, "mean_absolute_difference_in_changes_between_members_as_percent_of_their_mean_size": 50.0}, "HSE06 against r²SCAN": {"on_each_member's_sign": {"agree": 3, "disagree": 0}, "on_each_pair's_order": {"agree": 2, "disagree": 0, "too_close_to_tell": 1}, "mean_difference": -0.0333, "mean_absolute_difference_as_percent_of_the_mean_size": 7.1, "mean_absolute_difference_in_changes_between_members_as_percent_of_their_mean_size": 50.0}, "r²SCAN with spin–orbit coupling against r²SCAN": {"on_each_member's_sign": {"agree": 3, "disagree": 0}, "on_each_pair's_order": {"agree": 3, "disagree": 0}, "mean_difference": 0.2, "mean_absolute_difference_as_percent_of_the_mean_size": 14.3, "mean_absolute_difference_in_changes_between_members_as_percent_of_their_mean_size": 50.0}}}]}